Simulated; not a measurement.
{"formula": "Ra2FePaO6", "space_group": "Fm-3m", "property": "band gap", "method": {"name": "HSE06, without phonons or spin–orbit coupling, but for the values that name the coupling", "program": "dft", "known_error": "In our tests on 44 magnetic insulators of 3d metals, HSE06 missed the measured gap, mostly an edge of absorption, by 0.7 eV on average, and was usually too wide."}, "notes": ["Whether the gap is direct is judged in the zone of the magnetic cell, which is twice as large as the crystal's primitive cell and folds its bands.", "Excitations within a partly filled d shell can absorb light far below this gap.", "That is with the moments along c, and is only an estimate, since a magnet's band edges may be other states in the two methods.", "The remaining notes are on the crystal's structure and ground state.", "Nearly all the compounds of Ra from which the hull is built are copies of like elements' compounds, so a missing competing phase is likelier than usual.", "Few compounds of Pa have been made, so a missing competing phase is likelier than usual.", "r²SCAN+U can choose the wrong magnetic order, or give one to a crystal that really has none."], "caution": "The crystal's structure or ground state is in some doubt; see the notes after the results.", "structure": {"cell": {"a": 8.515}, "sites": [["Ra", "8c", 0.25, 0.25, 0.25], ["Fe", "4a", 0, 0, 0], ["Pa", "4b", 0.5, 0.5, 0.5], ["O", "24e", 0.2437, 0, 0]], "relaxed_in": "r²SCAN+U (U = 2.5 eV on Fe)", "starting_structure": "a guess, made by putting other elements into another crystal's structure, with its cell estimated from like compounds, by learned potentials and a fit to DFT's volumes"}, "values": {"band_gap_eV": 3.51, "gap_type": "indirect", "least_direct_gap_eV": 3.57, "band_gap_with_spin_orbit_eV": 3.29, "sizes_of_the_largest_moments_within_atomic_spheres_μB": {"Fe": 4.09}}, "ground_state": {"method": "r²SCAN+U", "program": "dft", "energy_above_hull_meV_per_atom": 0, "band_gap_eV": 2.56, "band_gap_with_spin_orbit_eV": 2.34, "magnetic_order": "antiferromagnetic"}, "notes_on_the_results": {"notes": ["The gap with spin–orbit coupling is HSE06's, less the 0.22 eV that the coupling takes from the gap in r²SCAN+U on this structure.", "The remaining notes are on the crystal's structure and ground state.", "In rougher runs, whose k-points may differ, another magnetic order lies only 1.9 meV per Fe above the one that is given, and has a gap in r²SCAN+U that is about 0.3 eV narrower."]}, "run_times": {"this_property": ["HSE06 single point with band energies (20 atoms, 16 k-points, bands at 5 k-points, spin-polarised): 6.8 min on 32 vCPUs (Intel Xeon)."]}}